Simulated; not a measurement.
{"formula": "Ga4As3P", "space_group": "P-43m", "property": "Pockels effect", "method": {"name": "r²SCAN perturbation theory for χ⁽²⁾, the Raman tensors, the Born charges and the vibrations at Γ, in a clamped cell at 0 K and at low optical frequency", "program": "The DFT code, with our own scripts for combining those by Veithen, Gonze and Ghosez's formula", "known_error": "In our tests on three crystals whose gaps in r²SCAN are under 1.5 eV, CdSe's r was 0.9 times the measured one, GaAs's 1.4 times, and CuCl's had the wrong sign."}, "notes": ["r is in Voigt's notation, with x, y and z along a, b and c. Symmetry gives the entries that aren't listed, and all change sign in the inverted crystal.", "Each largest value is over all polarisations of the light and directions of the field. The field's sense, which isn't given, is the one that makes r positive, and its parts' signs follow that.", "A field E changes the refractive index n by −n³rE/2.", "A direction in square brackets is a lattice vector's.", "The remaining notes are on the crystal's structure and ground state.", "The gap in r²SCAN is typically 20 to 30% too narrow, by our tests."], "structure": {"cell": {"a": 5.611}, "sites": [["Ga", "4e", 0.2457, 0.2457, 0.2457], ["As", "3c", 0, 0.5, 0.5], ["P", "1a", 0, 0, 0]], "relaxed_in": "r²SCAN", "starting_structure": "an ordered model of a disordered alloy, made by putting other elements into a structure from the Materials Project or the Crystallography Open Database and relaxing it with the learned potential PET-OMat"}, "values": {"largest_r_pm_per_V": 2.3, "largest_n3r_pm_per_V": 82.9, "largest_n3r_over_the_permittivity_along_the_field_pm_per_V": 6.42, "of_the_largest_r": {"light_polarised": "along [111]", "field": "along [111]", "electrons_part_pm_per_V": 3.23, "ions_part_pm_per_V": -0.94, "clamped_permittivity_along_the_field": 12.9, "vibrations_that_give_most": [{"frequency_cm-1": 264, "part_pm_per_V": -0.62, "kinetic_energy": "51% on As and 48% on Ga"}, {"frequency_cm-1": 342, "part_pm_per_V": -0.28, "kinetic_energy": "82% on P and 18% on Ga"}]}, "r_pm_per_V": {"r41": 1.99}, "electrons_parts_pm_per_V": {"r41": 2.8}, "ions_parts_pm_per_V": {"r41": -0.81}, "refractive_index": 3.305}, "measured": ["Measured on GaAs0.75P0.25 (alloy): refractive index 3.21 (polycrystal, at 2070 nm, 87 K, Se- or Te-doped, n~1e18 cm-3).", "Measured on GaAs0.75P0.25 (alloy, F-43m): refractive index 3.52 (polycrystal, at 780 nm, 300 K, Se- or Te-doped, n~1e18 cm-3)."], "ground_state": {"method": "r²SCAN", "program": "dft", "energy_above_hull_meV_per_atom": 5, "magnetic_order": "none"}, "notes_on_the_results": {"notes": ["The electrons' response keeps r²SCAN's own gap, which is about 1.3 eV on its k-mesh, though a mesh can miss the band edges. The cell is clamped, as above its acoustic resonances, so the part that a piezoelectric strain adds is left out.", "The product n³r is largest for about the same light and field as r.", "The ratio of n³r to the clamped permittivity along the field is largest for about the same light and field as r."]}, "run_times": {"this_property": ["r²SCAN DFPT Raman tensors and χ⁽²⁾ with their ground state (8 atoms, 4×4×4 k-mesh, 10×10×10 k-mesh for the density and further k-points of its own for the field's response): 1.8 min on 16 vCPUs (AMD EPYC).", "r²SCAN DFPT Γ-point phonons, permittivity and Born charges with their ground state (8 atoms, 128 k-points, 432-point k-mesh for the density and further k-points of its own for the field's response): 66 s on 16 vCPUs (AMD EPYC).", "Together these used 47 vCPU-minutes."]}}